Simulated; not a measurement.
{"formula": "CaO2", "space_group": "C2/c", "property": "point defect", "of": {"defect": "F on O's site"}, "method": {"name": "HSE06 supercell at one k-point, with the atoms held where r²SCAN left them after a search in PBEsol, and corrected for its size", "program": "VASP 6.6.1, with our DFT code for the band gap and the permittivities, and pydefect 0.10.1 for the correction", "known_error": "Twenty donors' levels were 0.13 eV from measured ones on average, but the eight deeper than 0.1 eV were 0.3 off and the worst 1.2; it binds localised holes less deeply than our study in r²SCAN, by up to 2 eV in the widest gaps."}, "notes": ["Charges from +1 to −1 were calculated, in a supercell of 72 atoms whose images lie 10.6 Å apart. There, at one mean-value k-point, away from Γ, VASP relaxed eleven defect structures with PBEsol, and then, with r²SCAN, the best at each charge that the defect held. A relaxation stops, often at its first step in the second functional, once it is predicted to gain under 4 meV more in the first or 8 meV in the second, and that gain is counted. One that runs out of steps may have up to 50 meV left. The size correction (after Kumagai and Oba) uses a static permittivity of 7.7 to 9.2 by axis.", "Only the nearest neighbours are listed, so longer bonds may be left out.", "The remaining notes are on the crystal's structure and ground state.", "The gap in r²SCAN is typically 20 to 30% too narrow, by our tests."], "caution": "Some of these results are doubtful; see the notes after them.", "structure": {"cell": {"a": 6.768, "b": 3.636, "c": 6.995, "beta": 118.15}, "sites": [["Ca", "4e", 0, 0.1422, 0.25], ["O", "8f", 0.2434, 0.1434, 0.0879]], "relaxed_in": "r²SCAN", "starting_structure": "a calculated one from the Open Quantum Materials Database"}, "values": {"host_band_gap_eV": 5.17, "stable_charges": [1, 0, -1], "transition_levels": [{"charges": "+1/0", "above_valence_band_eV": 0.97, "below_conduction_band_eV": 4.2}, {"charges": "0/-1", "above_valence_band_eV": 1.55, "below_conduction_band_eV": 3.62}]}, "ground_state": {"method": "r²SCAN", "program": "our DFT code", "energy_above_hull_meV_per_atom": 0, "magnetic_order": "none"}, "notes_on_the_results": {"notes": ["VASP then ran HSE06 on three of the defect's structures and on the perfect cell, with the atoms held. Those are the states that were stable in r²SCAN or might become so, and the hybrid hasn't tested any other charge. The valence-band top is the perfect cell's highest level, moved by r²SCAN's step from its k-point to the true top, and the gap of 5.2 eV is HSE06's by our DFT code.", "As the Fermi level rises through the gap, the defect's charge goes from +1 to 0, then −1. (+1/0) lies 0.97 eV above the valence-band top and 4.20 eV below the conduction-band bottom. (0/−1) lies 1.55 eV above the valence-band top and 3.62 eV below the conduction-band bottom.", "Counting from the valence-band top, the study from r²SCAN's energies, in the same gap, has (+1/0) unsettled at 0.26 eV; (0/−1) at 1.94 eV. That study's energy at a charge of 0 isn't plain r²SCAN's, whose self-interaction tends to spread a carrier. The trapped hole's energy is taken from its orbital, as calculated in the same structure without that carrier.", "At a charge of +1, it has 4 Ca at 2.36 to 2.45 Å and 2 O at 2.69 to 2.84 Å, where O had 2 O at 1.49 to 2.88 Å and 4 Ca at 2.40 Å, and one O atom has moved 1.3 Å away from the defect's site. At a charge of 0, with one unpaired electron and 78% of the atoms' spin on one O, it has 2 O at 2.24 to 2.68 Å and 4 Ca at 2.25 to 2.46 Å, where O had 2 O at 1.49 to 2.88 Å and 4 Ca at 2.40 Å, and lies 0.3 Å off the site. At a charge of −1, it has 4 Ca at 2.18 to 2.56 Å and 2 O at 2.44 to 2.56 Å, where O had 1 O at 1.49 Å and 2 Ca at 2.39 Å, and lies 0.6 Å off the site.", "At a charge of +1, HSE06 leaves a force of 1.4 eV/Å, net of any in the perfect cell, on an atom, so that state might gain up to some tenths of an eV by relaxing. With self-interaction taken out, the study in r²SCAN traps a hole 1.94 eV from the valence-band top, at a charge of 0. Methods can differ by half an eV or more on such a carrier, even on one structure.", "In the study in r²SCAN, the last hole at a charge of +1 is bound hardly more deeply, if at all, than one that traps itself in the perfect crystal, which gains 0.79 eV with its self-interaction avoided. So it may belong or pass to the host, and that charge may not be stable. HSE06 often makes so wide a gap too narrow, by a few tenths of an eV or, in the widest, by over 2 eV, so levels may lie further from one edge or both than is given, and one just inside the true gap may be missed.", "Another form of this crystal is 4 meV per atom lower, so this one may be unstable to a distortion that this supercell can't hold."]}, "run_times": {"this_property": ["Our DFT code, r²SCAN single point (6 atoms, 128 k-points): 6 s on 4 vCPUs (AMD EPYC).", "Our DFT code, HSE06 single point with band energies (6 atoms, 64 k-points, bands at 2 k-points): 16 s on 16 vCPUs (AMD EPYC).", "Our DFT code, r²SCAN single point with band energies (6 atoms, 256 k-points, bands at 4 k-points): 6 s on 4 vCPUs (AMD EPYC).", "Our DFT code, r²SCAN DFPT Γ-point phonons, permittivity and Born charges with their ground state (6 atoms, 128 k-points, further k-points of its own for the field's response): 12 s on 16 vCPUs (AMD EPYC).", "pydefect, finite-size charge corrections, 26 runs: 2 to 4 s each on 4 vCPUs, summing to 74 s.", "Its runs, timed or not, include those on the perfect crystal, and the semilocal search for the defect's structures."]}}